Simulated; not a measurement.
{"formula": "ZrIr2Zn", "space_group": "Fm-3m", "property": "Bader charges", "method": {"name": "r²SCAN, with Bader's analysis of the density", "program": "our DFT code", "known_error": "In our tests on over 100 crystals, our DFT code's and VASP's mean charges of an element differed by 0.01 e in the median, and by about 0.3 e at most, in perchlorates, where our DFT code's match a calculation with all the electrons."}, "notes": ["A Bader charge is not an oxidation state: in a salt it's usually smaller, and in an alloy it also counts how the atoms share the space.", "Our own script averages the atoms' charges, and gives any maximum of the density on a bond between two like atoms of a non-metal or metalloid to those atoms.", "Electrons between the atoms, as in an electride, count as an atom's unless the density has a maximum there.", "The values leave out spin–orbit coupling."], "structure": {"cell": {"a": 6.302}, "sites": [["Zr", "4a", 0, 0, 0], ["Ir", "8c", 0.25, 0.25, 0.25], ["Zn", "4b", 0.5, 0.5, 0.5]], "relaxed_in": "r²SCAN", "starting_structure": "a calculated one from the Materials Project"}, "values": {"mean_charges_e": {"Zr": 1.81, "Ir": -1.15, "Zn": 0.48}, "mean_basin_volumes_Å3": {"Zr": 11.4, "Ir": 20.1, "Zn": 10.9}}, "ground_state": {"method": "r²SCAN", "program": "our DFT code", "energy_above_hull_meV_per_atom": 0, "magnetic_order": "none"}, "run_times": {"this_property": ["Our DFT code, r²SCAN single point with Bader charges (4 atoms, 15×15×15 k-mesh): 10 s on 4 vCPUs (AMD EPYC)."]}}